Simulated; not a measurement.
{"formula": "Ba2Mg3Al", "space_group": "R-3m", "property": "relaxed structure and formation energy", "method": {"name": "r²SCAN", "program": "dft", "known_error": "On alloys and other crystals with few anions or none in our tests, it missed measured formation enthalpies by 0.05 eV per atom and volumes by 1.5% on average. Its competing phases and elements may have used any of our builds. Put on one zero, their energies agreed within 0.13 meV per atom in nine of ten, but about one magnetic run in fifty ended in another state."}, "notes": ["A learned potential took the relaxation's first steps, and DFT finished it. No distortion of lower symmetry was looked for, except any that an order of spins or orbitals brings, so the crystal may be unstable against one.", "The hull is built from a list of measured and predicted phases of these elements, in the same method. Most of those were relaxed by a learned potential and then loosely by DFT, which in a few left the potential's cell as it was.", "The states at the Fermi level are averaged over about 0.1 eV.", "The formation energy is relative to bcc Ba, hcp Mg and fcc Al."], "values": {"formation_energy_eV_per_atom": -0.107, "energy_above_hull_meV_per_atom": 45, "cohesive_energy_eV_per_atom": 2.24, "band_gap_eV": 0.0, "states_at_fermi_level_per_eV_per_atom": 0.83, "unenhanced_sommerfeld_coefficient_mJ_per_K2_per_mol_of_atoms": 1.96, "density_g_per_cm3": 3.28, "volume_Å3_per_atom": 31.65, "magnetic_order": "none", "dimensions_of_bonding": 3, "is_polar": false, "nearest_neighbours_Å": {"Mg–Mg": 3.22, "Mg–Al": 3.23, "Ba–Mg": 3.75}, "neighbours": {"Ba": "9 Mg (3 at 3.75 and 6 at 3.81 Å), 3 Al at 3.77 Å and 4 Ba (3 at 3.91 and 1 at 4.07 Å)", "Mg": "4 Mg at 3.22 Å, 2 Al at 3.23 Å and 6 Ba (2 at 3.75 and 4 at 3.81 Å) [icosahedron]", "Al": "6 Mg at 3.23 Å and 6 Ba at 3.77 Å [icosahedron]"}, "lowest_mixture_of_other_formulas": [{"formula": "BaMg2", "space_group": "P6_3/mmc", "share_of_atoms": 0.436, "formation_energy_eV_per_atom": -0.097, "structure_is_from": "the Materials Project"}, {"formula": "Ba4Al5", "space_group": "P6_3/mmc", "share_of_atoms": 0.3, "formation_energy_eV_per_atom": -0.292, "structure_is_from": "the Materials Project"}, {"formula": "Ba6Mg23", "space_group": "Fm-3m", "share_of_atoms": 0.264, "formation_energy_eV_per_atom": -0.084, "structure_is_from": "the Materials Project"}], "energy_above_that_mixture_meV_per_atom": 45}, "measured": ["Measured on Ba2Mg3Al (P63/mmc): volume 29.41 Å³/atom (293 K, diffraction)."], "structure": {"cell": {"a": 6.438, "c": 15.872}, "sites": [["Ba", "6c", 0, 0, 0.3718], ["Mg", "9d", 0.5, 0, 0.5], ["Al", "3a", 0, 0, 0]], "relaxed_in": "r²SCAN", "before_relaxation": {"source": "a calculated one from the Alexandria database", "space_group": "R-3m", "cell": {"a": 6.432, "c": 15.931}, "sites": [["Ba", "6c", 0, 0, 0.3713], ["Mg", "9d", 0.5, 0, 0.5], ["Al", "3a", 0, 0, 0]]}}, "notes_on_the_results": {"notes": ["Another structure of this formula, in space group P6_3/mmc, lies 16 meV per atom below the crystal. That structure has a formation energy of −0.123 eV per atom and 31.5 Å³ per atom, and is listed with 24 atoms in its primitive cell. On its own mesh of k-points, that structure's gap is zero in r²SCAN. The Materials Project or the COD lists a sample in that space group.", "No lower state came from starting with parallel or opposed spins."]}, "run_times": {"relaxation_and_ground_state": ["The learned potential PET-MAD, first guess at the structure, which DFT may not use (6 atoms): 10 s on 4 vCPUs (AMD EPYC).", "r²SCAN single point, 8 runs: from 6 s (6 atoms, 6×6×6 k-mesh, light settings) to 18 s (12 atoms, 108 k-points, spin-polarised, light settings) on 4 vCPUs (AMD EPYC), summing to 99 s.", "r²SCAN single point, 2 runs (12 atoms, 108 k-points, spin-polarised, light settings): 9 to 11 s each on 16 vCPUs (AMD EPYC).", "r²SCAN relaxation (6 atoms, 6×6×6 k-mesh, 5 steps): 15 s on 4 vCPUs (AMD EPYC).", "r²SCAN single point with band energies (6 atoms, 6×6×6 k-mesh, bands at 116 k-points): 9 s on 4 vCPUs (AMD EPYC).", "Together these used 14 vCPU-minutes."]}}